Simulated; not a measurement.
{"formula": "Sr2CeOsO6", "space_group": "P2_1/c", "property": "Mössbauer parameters", "of": {"nucleus": "189Os"}, "method": {"name": "r²SCAN", "program": "dft", "known_error": "These runs use the DFT code's usual PAW data, as the ground state did."}, "notes": ["The parameters are for atoms at rest. Velocities are for the γ ray of 36.2 keV. The coupling is eQVzz, for the ground level's tabulated quadrupole moment Q of +860 mb (Stone, IAEA, INDC(NDS)-0833, 2021).", "The hyperfine field rests on the calculated magnetic order, leaves out its orbital and dipolar parts, which can be as large, and isn't given as a value. It has hardly been tested at this nucleus, and may be several times off.", "The isomer shift is against a source of ¹⁸⁹Ir, from the density at the nucleus by a straight line that is fitted to the measured shifts of 5 sites. So few sites, none of them in an alloy, make the known error itself unsure, and three of them are complex ions, which we calculated in salts of our own choice. We haven't compared this nucleus's calculated couplings with measured ones.", "Spin–orbit coupling is left out, which can move the gradients at and beside Ce and Os. In our tests it moved some heavy elements' by next to nothing, and Bi's in Bi₂Se₃ by over half.", "The gradients are those of the magnetic state, whose order, uneven filling of the orbitals or slight distortion can give a site a gradient or an asymmetry that the structure's symmetry forbids.", "The gradient at Os depends on how its open d shell is filled, which spin–orbit coupling, left out here, can change. In our tests on four salts of Fe with nearly degenerate d orbitals, the splittings were mostly 1.6 to 3 times too large.", "A range runs over a site's atoms, which the magnetic state makes differ.", "The remaining notes are on the crystal's structure and ground state.", "The ground state's band edges weren't searched for again with spin–orbit coupling, so its gap with that may be too wide. The ground state's two gaps alone don't show whether spin–orbit coupling has inverted the bands.", "The magnetic orders were compared without spin–orbit coupling, which is strong on Os, and can change which is lowest.", "r²SCAN can choose the wrong magnetic order, or give one to a crystal that really has none."], "caution": "The crystal's structure or ground state is in some doubt; see the notes after the results.", "values": {"sites": {"Os": {"isomer_shift_mm_per_s": {"from": 0.63, "to": 0.7}, "quadrupole_coupling_mm_per_s": {"from": 14.69, "to": 16.19}, "Vzz_1e21_V_per_m2": {"from": 20.6, "to": 22.7}, "asymmetry": {"from": 0.33, "to": 0.58}, "contact_hyperfine_field_T": null}}}, "structure": {"cell": {"a": 5.833, "b": 5.872, "c": 10.066, "beta": 124.56}, "sites": [["Sr", "4e", 0.2618, 0.0413, 0.7533], ["Ce", "2a", 0, 0, 0], ["Os", "2d", 0.5, 0, 0.5], ["O", "4e", 0.1877, 0.0164, 0.2642], ["O", "4e", 0.2668, 0.6921, 0.0391], ["O", "4e", 0.3454, 0.221, 0.0401]], "relaxed_in": "r²SCAN", "starting_structure": "a guess, made by putting other elements into another crystal's structure, and relaxing or resizing it with learned potentials"}, "ground_state": {"method": "r²SCAN", "program": "dft", "energy_above_hull_meV_per_atom": 52, "magnetic_order": "antiferromagnetic", "kind_of_order_is_decided_in_this_method": false}, "notes_on_the_results": {"notes": ["At Os the calculation gives a contact hyperfine field of size 70.9 to 75.6 T.", "By Löwdin's projections in the DFT code, Os's d orbitals hold 5.94 electrons, and dxy + dx²−y² − (dxz + dyz)/2 − dz² is +0.47, with z along the axis of Vzz. These counts move charge from anions to cations, so they compare only between sites with like neighbours, and to about 0.03 electron. A positive imbalance makes Vzz more positive, but uneven p orbitals, which aren't counted, often outweigh it.", "The remaining notes are on the crystal's structure and ground state.", "Without a U, the gap in r²SCAN of a compound with moments on an open d shell can be several times too narrow."]}, "run_times": {"this_property": ["r²SCAN single point with electric field gradients (40 atoms, 150 k-points, spin-polarised): 4.4 min on 16 vCPUs (Intel Xeon).", "r²SCAN single point (40 atoms, 150 k-points, spin-polarised): 1.8 min on 16 vCPUs (AMD EPYC).", "Together these used 99 vCPU-minutes."]}}